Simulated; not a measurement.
{"formula": "LiHfF5", "space_group": "C2/c", "property": "orbital make-up of the electronic states", "method": {"name": "r²SCAN, with Löwdin's projections of the states", "program": "our DFT code", "known_error": "In our tests on 61 crystals, our DFT code and VASP agreed within 0.05 eV on a centre and 1 point on a share nine times in ten, but another choice of orbitals often changes a share by 10 to 60% of itself, and typically moves a centre by 0.1 eV, or by 0.3 for an early metal's d and 0.7 for a metal's p."}, "notes": ["Our DFT code projects the states on free atoms' orbitals, made orthogonal by Löwdin's method, and our own script averages over energy, so counts and shares are approximate.", "A shell's centre is the mean energy of the middle 80% of its filled states, over all its element's atoms, and its marks are the means around their 10% and 90% points. Its count includes its share of the bonds, so a formally empty shell has one too.", "What a shell has below the lowest energy that is counted, as in the 2s bands of N, O and F, is left out, so its count can be short.", "Energies are from the valence-band top, and states are counted down to −12 eV. A shell may have gaps between its marks, so its centre is a mean and needn't be a level. Weight in a distant band can pull a mark far out, and the centre too.", "The shares of the highest filled and the lowest empty state are means over any states that are degenerate with them. Those within 0.3 eV can differ, since a flatter band nearby can outweigh that state.", "The rest of the states lies in shells that aren't named, such as most elements' outer s, or in no orbital, as between the atoms. Most metals' empty p shells aren't projected on, so their neighbours' counts and shares take in part of that weight.", "These states are calculated without spin–orbit coupling, which would split Hf 5d.", "The remaining notes are on the crystal's structure and ground state.", "The gap of a halide in r²SCAN is typically 25 to 35% too narrow, by our tests."], "caution": "The crystal's structure or ground state is in some doubt; see the notes after the results.", "values": {"filled_shells": {"Hf 5d": {"electrons_per_atom": 1.4, "centre_eV": -2.39, "lower_mark_eV": -3.7, "upper_mark_eV": -1.0}, "F 2p": {"electrons_per_atom": 5.6, "centre_eV": -1.38, "lower_mark_eV": -3.0, "upper_mark_eV": -0.3}}, "shares_within_0.3_eV_of_the_valence_band_top_percent": {"F 2p": 99, "the rest": 1}, "shares_within_0.3_eV_of_the_conduction_band_bottom_percent": {"Hf 5d": 86, "F 2p": 11, "the rest": 2}, "shares_of_the_highest_filled_state_percent": {"F 2p": 100}, "shares_of_the_lowest_empty_state_percent": {"Hf 5d": 88, "F 2p": 10, "the rest": 1}}, "structure": {"cell": {"a": 8.366, "b": 7.142, "c": 7.998, "beta": 119.84}, "sites": [["Li", "4e", 0, 0.4287, 0.25], ["Hf", "4a", 0, 0, 0], ["F", "4e", 0, 0.9253, 0.25], ["F", "8f", 0.0318, 0.2632, 0.4465], ["F", "8f", 0.2301, 0.4639, 0.8517]], "relaxed_in": "r²SCAN", "starting_structure": "a calculated one from the Alexandria database"}, "ground_state": {"method": "r²SCAN", "program": "our DFT code", "energy_above_hull_meV_per_atom": 61, "magnetic_order": "none"}, "notes_on_the_results": {"notes": ["The remaining notes are on the crystal's structure and ground state.", "Learned potentials relaxed some other structures of this formula and put them higher, and DFT didn't calculate them, so one may still be lower."]}, "run_times": {"this_property": ["Our DFT code, r²SCAN single point with density of states (14 atoms, 5×5×5 k-mesh, 11×11×11 k-mesh for the density of states): 54 s on 16 vCPUs (Intel Xeon)."]}}